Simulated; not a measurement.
{"formula": "BaIrGa3", "space_group": "Pm-3m", "property": "optical response and colour of a metal", "method": {"name": "r²SCAN", "program": "dft", "known_error": "In our tests on 21 metals, its reflectance near 633 nm missed the measured one by 4 percentage points in the median, but by 19 to 28 in copper, TiN and AuAl₂, and in an earlier test by 38 in VN."}, "notes": ["The spectrum is that of independent particles, without local fields or spin–orbit coupling. The free electrons' damping isn't calculated, but taken as 0.1 eV. The transitions between bands are smeared by 0.1 eV, and their lifetimes, which would smooth peaks and dips, are left out.", "A reflectance is a flat surface's at normal incidence, and the colour is that of its mirror reflection in daylight. They and ε are means over polarisations. The film is free-standing and has that mean ε, and the sunlight is AM1.5G. The sphere is far smaller than the wavelength, and a value for a range is a mean over photon energy.", "The lowest plasmon is taken as the first energy at which ε₁ rises through zero with an ε₂ under 2, or under 5 if that zero is sharp. The strongest peak of energy loss can lie far higher. Over 8 eV ε₁ often grazes zero, so the plasmon can be many eV wide, and another zero could have counted. Its energy hasn't been tested against measurement."], "caution": "The crystal's structure or ground state is in some doubt; see the notes after the results.", "structure": {"cell": {"a": 4.848}, "sites": [["Ba", "1a", 0, 0, 0], ["Ir", "1b", 0.5, 0.5, 0.5], ["Ga", "3c", 0, 0.5, 0.5]], "relaxed_in": "r²SCAN", "starting_structure": "a calculated one from the Alexandria database"}, "values": {"unscreened_plasma_energy_of_free_electrons_eV": 2.37, "lowest_plasmon_eV": 12.78, "interband_onset_eV": null, "reflectance_percent": {"450 nm": 47, "550 nm": 42, "633 nm": 44, "650 nm": 43}, "permittivity_at_633_nm": {"ε1": 12, "ε2": 15}, "interband_ε2": {"0.5 eV": 26, "0.75 eV": 19, "1 eV": 14, "1.25 eV": 15, "1.5 eV": 11, "2 eV": 16, "3 eV": 19, "5 eV": 8.3}, "colour_CIELAB": {"L*": 72, "a*": 3, "b*": -4, "C*": 5}, "sunlight_absorbed_by_an_opaque_piece_percent": 56, "daylight_through_a_10_nm_film_percent": 29, "absorption_of_a_small_sphere_in_water_um2_per_um3": {"400 to 700 nm": 9.9, "700 to 1350 nm": 5.5}, "mean_interband_ε2_from_800_to_2500_nm": 16}, "ground_state": {"method": "r²SCAN", "program": "dft", "energy_above_hull_meV_per_atom": 60, "magnetic_order": "none"}, "notes_on_the_results": {"notes": ["The mean ε₁ first rises through zero at 0.57 eV, but with an ε₂ of 27 that is too damped to count as a plasmon. The lowest zero that is sharp, or has little loss, is the plasmon at 12.78 eV.", "Up to 8 eV, the mean ε₂ of the transitions between bands has local peaks of 19 at 3.1 eV, 13 at 4.7 eV and 5.1 at 7.2 eV. It is already over 1 at 0.3 eV, the lowest energy that is looked at, so no onset is given. A clear window, in which it stays under 1 just above the plasmon, is looked for only where the plasmon lies under 5 eV.", "Between 0.5 and 5 eV, a small sphere of it in water absorbs with its most prominent peak at 4.15 eV, where its cross-section for each volume is 49 μm² per μm³ and ε is −1.1 + 8.4i. By 5 eV that cross-section has risen further, to 62. The sphere's plasmon needs ε₁ near −3.5 and a small ε₂.", "The remaining notes are on the crystal's structure and ground state.", "Another structure of this formula, one from OQMD in space group Imma, lies 60 meV per atom below the crystal."]}, "run_times": {"this_property": ["r²SCAN single point with independent-particle optics (5 atoms, 9×9×9 k-mesh, 77 bands, k·p interpolation between the k-points): 19 s on 4 vCPUs (AMD EPYC)."]}}